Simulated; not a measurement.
{"formula": "Zn2SiO4", "space_group": "R-3", "property": "Seebeck coefficient against doping and temperature", "of": {"carriers": "holes"}, "method": {"name": "Boltzmann equation at a constant relaxation time, on HSE06's bands with spin–orbit coupling, as our own script fitted them to its levels and r²SCAN's", "program": "The DFT code and BoltzTraP2 26.3.1"}, "notes": ["BoltzTraP2 interpolated the bands from 73 k-points that symmetry leaves distinct, and misses further points near the edges by about 2 meV.", "Each mass is that of one parabolic band with as many holes and the same conductivity or Seebeck coefficient.", "The values without an axis are for grains of all orientations side by side.", "While one sign of carrier conducts, the coefficient depends on how the relaxation time changes with energy, and not on its length. The second set of values has scattering in proportion to the density of states, which in doped crystals missed measurements by more, nearly always falling short, and sometimes had the wrong sign.", "Doping only moves the Fermi level in the static crystal's bands, which is crude at 10²¹ per cm³. Phonon drag and polarons are left out, and whether the crystal can be so doped or so heated isn't calculated.", "The remaining notes are on the crystal's structure and ground state.", "The gap in r²SCAN is typically 20 to 30% too narrow, by our tests."], "caution": "Some of these results are doubtful; see the notes after them.", "values": {"net_doping_per_cm3": [1e+18, 1e+19, 1e+20, 1e+21], "seebeck_coefficient_microvolt_per_K": {"300 K": [651, 454, 262, 113], "600 K": [768, 569, 372, 186], "900 K": [820, 622, 424, 230]}, "seebeck_coefficient_with_scattering_by_density_of_states_microvolt_per_K": {"300 K": [576, 378, 186, 18], "600 K": [687, 489, 291, 103], "900 K": [749, 551, 353, 160]}, "seebeck_coefficient_by_axis_microvolt_per_K": {"a": {"300 K": [646, 449, 257, 109], "600 K": [765, 567, 370, 185], "900 K": [819, 621, 423, 229]}, "c": {"300 K": [662, 464, 273, 120], "600 K": [772, 574, 377, 189], "900 K": [822, 624, 426, 231]}}, "conductivity_over_relaxation_time_1e18_per_ohm_m_s": {"300 K": [0.0064, 0.063, 0.6, 4.0], "600 K": [0.0031, 0.031, 0.3, 2.5], "900 K": [0.002, 0.02, 0.2, 1.8]}, "conductivity_over_relaxation_time_by_axis_1e18_per_ohm_m_s": {"a": {"300 K": [0.0065, 0.064, 0.61, 3.9], "600 K": [0.003, 0.03, 0.3, 2.4], "900 K": [0.0019, 0.019, 0.19, 1.7]}, "c": {"300 K": [0.0062, 0.062, 0.59, 4.3], "600 K": [0.0032, 0.032, 0.31, 2.7], "900 K": [0.0021, 0.021, 0.21, 1.9]}}, "fermi_level_below_the_valence_band_top_eV": {"300 K": [-0.13, -0.07, -0.01, 0.07], "600 K": [-0.35, -0.23, -0.11, 0.02], "900 K": [-0.59, -0.41, -0.23, -0.05]}, "conductivity_mass_in_electron_masses": {"300 K": [4.4, 4.5, 4.7, 7.0], "600 K": [9.1, 9.1, 9.3, 11], "900 K": [14, 14, 14, 16]}, "seebeck_mass_in_electron_masses": {"300 K": [3.4, 3.4, 3.5, 4.2], "600 K": [4.2, 4.2, 4.2, 4.3], "900 K": [4.2, 4.2, 4.2, 4.1]}, "highest_power_factor_over_relaxation_time_1e10_W_per_m_K2_s": {"300 K": 5.4, "600 K": 8.8, "900 K": 9.3}, "doping_at_that_power_factor_per_cm3": {"300 K": 4e+20, "600 K": 1e+21, "900 K": 1e+21}, "seebeck_coefficient_at_that_power_factor_microvolt_per_K": {"300 K": 155, "600 K": 186, "900 K": 230}, "gap_of_these_bands_eV": 4.83}, "structure": {"cell": {"a": 13.942, "c": 9.289}, "sites": [["Zn", "18f", 0.0171, 0.2094, 0.0844], ["Zn", "18f", 0.0222, 0.2145, 0.4183], ["Si", "18f", 0.0155, 0.2114, 0.7504], ["O", "18f", 0.0036, 0.3219, 0.7488], ["O", "18f", 0.077, 0.2057, 0.8965], ["O", "18f", 0.082, 0.2079, 0.6068], ["O", "18f", 0.105, 0.2156, 0.25]], "relaxed_in": "r²SCAN", "starting_structure": "a measured one from the Crystallography Open Database"}, "ground_state": {"method": "r²SCAN", "program": "dft", "energy_above_hull_meV_per_atom": 0, "magnetic_order": "none"}, "notes_on_the_results": {"notes": ["The bands are r²SCAN's, corrected by a fit to HSE06's own levels at 34 k-points. Near the edges the fit misses a point that is left out of it by about 3 meV, on average.", "The bands have a gap of 4.83 eV, against a gap of 3.49 eV in r²SCAN with spin–orbit coupling.", "Within 0.3 eV of their top, the valence bands have maxima at Γ (one valley), at Γ (one valley, 0.11 eV lower), at Γ (one valley, 0.13 eV lower), at a point near k = (0, 0, 0.75) (2 valleys, 0.30 eV lower) and further off at other points. Here k is in the reciprocal axes of the conventional cell. Valleys with a barrier of under 15 meV between them count as one.", "The highest power factor is sought among the dopings of 10¹⁷ to 10²¹ per cm³ that give the coefficient the carriers' own sign, and leave the Fermi level within 0.5 eV of the gap. At 600 and 900 K it is still rising at one of those limits."], "on_the_method": {"known_error": "In our only tests with gaps over 1 eV in r²SCAN, on three oxides and TiCoSb, whose gaps reach 2.2 eV, it fell short of all 14 measured coefficients, typically by a third."}}, "run_times": {"this_property": ["r²SCAN+SOC single point with band energies, 4 runs (42 atoms, 3×3×3 k-mesh): from 24 s (bands at 4 k-points) to 72 s (bands at 47 k-points) on 16 vCPUs (AMD EPYC), summing to 3.4 min.", "Gaussian-process model of a hybrid's correction to the bands, 3 runs: 1 s each on 4 vCPUs (AMD EPYC), summing to 3 s.", "HSE06+SOC single point with band energies, 5 runs (42 atoms, 2×2×2 k-mesh, bands at 6 k-points, light settings): 2.8 to 3.2 min each on 32 vCPUs (AMD EPYC), summing to 15 min.", "BoltzTraP2, band interpolation and Boltzmann transport (42 atoms, 24 bands, 73 irreducible k-points): 5 s on 4 vCPUs (AMD EPYC).", "BoltzTraP2, band interpolation and search for valleys (42 atoms, 24 bands, 73 irreducible k-points): 2 s on 4 vCPUs (AMD EPYC).", "Together these used 9.0 vCPU-hours."]}}